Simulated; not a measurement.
{"formula": "NdMgPt", "space_group": "P-62m", "property": "surface energy and work function", "of": {"face": "(0 0 0 1)", "terminations": ["Nd3Pt, with Mg3Pt2 at 2.06 Å beneath it as cut", "Mg3Pt2, with Nd3Pt at 2.06 Å beneath it as cut"]}, "method": {"name": "r²SCAN on a slab", "program": "our DFT code", "known_error": "In our r²SCAN tests, work functions were 0.2 eV too low on average and up to 0.7 (37 faces of 16 crystals), and five elements' mean surface energies within 21% of measurement; compounds' are untested."}, "notes": ["The surface stress is rough: in our test on one face of a metal, it went from 0.8 to 1.9 N/m with the mesh and the thickness.", "The cut breaks 18.2 Nd–Mg (3.34 to 3.40 Å), 12.1 Nd–Pt (3.07 Å) and 6.1 Mg–Pt (2.74 Å) bonds per nm², for the two new faces together.", "The slab's two sides differ, so its energy and stress are their means, and any pair of numbers is in the order of the terminations.", "The slab is bare and stoichiometric. A learned potential (PET-OMat) chose its cut and starting positions, from which r²SCAN relaxed it, with its middle held. A reconstruction may have been missed, and no other thickness was tried.", "The values leave out spin–orbit coupling.", "The remaining notes are on the crystal's structure and ground state.", "Nd is calculated as trivalent, with its 4f electrons held in the core, so their moment and levels are left out. Its PAW file is pslibrary's, regenerated with an added f projector that was set by agreement with VASP.", "The ground state's values with spin–orbit coupling are our DFT code's without it, plus the changes that VASP finds in r²SCAN, since our DFT code can't add it with our PAW files that hold 4f electrons in the core."], "structure": {"cell": {"a": 7.552, "c": 4.114}, "sites": [["Nd", "3f", 0.413, 0, 0], ["Mg", "3g", 0.7612, 0, 0.5], ["Pt", "1a", 0, 0, 0], ["Pt", "2d", "1/3", "2/3", 0.5]], "relaxed_in": "r²SCAN", "starting_structure": "a measured one from the Crystallography Open Database", "slab": {"atoms": 27, "thickness_A": 12.3, "surface_cell": {"a": 7.55, "b": 7.55, "gamma": 120.0}}}, "values": {"mean_surface_energy_J_per_m2": 1.13, "work_function_eV": [3.0, 3.52], "mean_tensile_surface_stress_averaged_over_directions_N_per_m": 1.0, "outer_atoms_move_out_from_slab_middle_A": [{"Nd": -0.11, "Pt": -0.18}, {"Mg": 0.08, "Pt": -0.24}]}, "ground_state": {"method": "r²SCAN", "program": "our DFT code", "energy_above_hull_meV_per_atom": 0, "magnetic_order_without_4f_moments": "none"}, "run_times": {"this_property": ["The learned potential PET-OMat, first guess at the structure, which DFT may not use (9 atoms): 13 s on 4 vCPUs (Intel Xeon).", "The learned potential PET-OMat, screening and relaxations of candidate slabs, 3 runs (at most 112 atoms): from 19 s (1 face) to 3.7 min (10 faces) on 16 vCPUs (AMD EPYC), summing to 4.6 min.", "Our DFT code, r²SCAN relaxation in a fixed cell, 4 runs (cell with vacuum): from 22 s (27 atoms, 25 k-points, 4 steps) to 3.6 min (54 atoms, 18 k-points, 6 steps) on 16 vCPUs (AMD EPYC), summing to 5.2 min.", "Our DFT code, r²SCAN single point, 5 runs: from 32 s (27 atoms, 64 k-points, cell with vacuum) to 3.6 min (54 atoms, 42 k-points, cell with vacuum) on 16 vCPUs (AMD EPYC), summing to 7.1 min.", "Our DFT code, r²SCAN single point, 3 runs (9 atoms): from 34 s (1,024 k-points) to 1.9 min (1,260 k-points) on 4 vCPUs (AMD EPYC), summing to 4.2 min.", "Together these used 4.8 vCPU-hours.", "These runs were for 4 cuts of its faces together."]}}